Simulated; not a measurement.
{"formula": "ErPtGe", "space_group": "Pnma", "property": "Bader charges", "method": {"name": "r²SCAN, with Bader's analysis of the density", "program": "our DFT code", "known_error": "In our tests on ten compounds of lanthanides with 4f in the core, our DFT code's charge on the lanthanide was 0.03 to 0.08 e higher than VASP's, and no other element's differed by more."}, "notes": ["A Bader charge is not an oxidation state: in a salt it's usually smaller, and in an alloy it also counts how the atoms share the space.", "Our own script averages the atoms' charges, and gives any maximum of the density on a bond between two like atoms of a non-metal or metalloid to those atoms.", "Electrons between the atoms, as in an electride, count as an atom's unless the density has a maximum there.", "The values leave out spin–orbit coupling.", "The remaining notes are on the crystal's structure and ground state.", "Er is calculated as trivalent, with its 4f electrons held in the core, so their moment and levels are left out. Its PAW file is pslibrary's, regenerated with an added f projector that was set by agreement with VASP.", "The ground state's values with spin–orbit coupling are our DFT code's without it, plus the changes that VASP finds in r²SCAN, since our DFT code can't add it with our PAW files that hold 4f electrons in the core."], "values": {"mean_charges_e": {"Er": 1.71, "Pt": -1.52, "Ge": -0.19}, "mean_basin_volumes_Å3": {"Er": 15.0, "Pt": 24.3, "Ge": 17.3}}, "structure": {"cell": {"a": 6.947, "b": 4.325, "c": 7.538}, "sites": [["Er", "4c", 0.0033, 0.25, 0.2043], ["Pt", "4c", 0.2947, 0.25, 0.9164], ["Ge", "4c", 0.1901, 0.25, 0.5896]], "relaxed_in": "r²SCAN", "starting_structure": "a calculated one from the Materials Project"}, "ground_state": {"method": "r²SCAN", "program": "our DFT code", "energy_above_hull_meV_per_atom": 0, "magnetic_order_without_4f_moments": "none"}, "run_times": {"this_property": ["Our DFT code, r²SCAN single point with Bader charges (12 atoms, 400 k-points): 22 s on 16 vCPUs (AMD EPYC)."]}}